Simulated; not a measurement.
{"step": "CH3CH2OH* → CH2CH2OH* + H*", "covered_by": "(EtCp)*, 3 in the cell, or 1.9 a nm²", "abbreviations": {"EtCp": "ethylcyclopentadienyl, C7H9"}, "face": "Ru(0001)", "about": "Part of a network of reactions for the thermal atomic layer deposition of Ru on itself. The slab was cut from the crystal at rev-vdW-DF2's lattice (a = 2.711, c = 4.276 Å), and is 6.4 Å thick, with its lowest 50% of atoms held. In rev-vdW-DF2's tests of this slab with Cl, CO and an adatom, a finer k-mesh than the energies' moved an energy of adsorption by up to 0.01 eV (0.5%), a wider cell (where the site was the same) by 0.01 eV (0.6%), and more held layers by 0.07 eV (3.3%), where the percentages are of those energies' mean size.", "method": "Plane-wave PAW DFT in our DFT code. rev-vdW-DF2 made the structures and vibrations, from starts that learned potentials proposed, and r²SCAN+rVV10, optB88-vdW and RPBE are single points on those structures. optB88-vdW is close kin to rev-vdW-DF2, so their agreement shows little. RPBE has no dispersion, so it binds large fragments too weakly, to the slab and to each other. A star marks what is adsorbed. Energies are electronic, with no zero-point energy unless they say so. PET-MAD ran with D3 dispersion. The slab is Ru100, with its lowest 50 atoms held, in a cell of 1.59 nm² by 25 Å, with a dipole correction. Its k-mesh is 2×2 shifted for structures and 3×3 shifted for energies, which are extrapolated from a Gaussian smearing of 0.2 eV. Each energy had a search for lower electronic states. rev-vdW-DF2's also tested for a magnet, and the other methods have spin only where it found one. In a bond or a structure the slab's atoms are marked (s) and the layer's (l), and z is from the slab's highest atom under the layer alone. Atoms count as bonded within 1.22 times the sum of their covalent radii plus 0.1 Å, and hollows of different stacking aren't told apart. Wavenumbers are with the slab held still, so by the reduced mass the stretch of a bond to one of its atoms is too low, by up to about half where that atom is much the lighter. The layer is held still too, so the stretch of a heavy atom's bond to one of its light atoms can be several times too low. The layer's copies are spectators, and whatever the equation names is added to them. Every structure has that same count, which stay whole on the slab but are arranged anew, and its energy is taken against the layer alone, as its own search arranged it, which needn't be the lowest way. What is added can squeeze the spectators into the rest of a small cell, which can cost more than on a wide face at this coverage. Only a metal atom that is added, bare or in a complex, may bond to spectators, and not if one of its ligands is their like. Any other bond to one counts as another species, and so as another step. Whether such a layer would form, or last at a process's temperature, isn't tested here. Each reactant and product is at its lowest found, in a cell of its own with the whole layer.", "the_layer_alone_in_rev-vdW-DF2": {"copies_by_their_bonds": {"C to 1 Ru (×4); C to 2 Ru": 2, "C to 1 Ru (×5)": 1}}, "search": "The learned potential PET-MAD began 18 scans and 40 guesses with the bonds half made, tried tops in 64 further arrangements of the spectators, and refined the lowest. DFT tried 3 of its lowest paths, and a lower one may exist. Moves between sites, of the spectators too, are taken to be faster than the step.", "known_errors": ["Against 15 barriers of small molecules on Ru, Rh, Ir and NiAl, derived from measurements (three are those of functionals that match molecular beams, one of them RPBE), the mean absolute error was 0.41 eV (46% of the mean size) in rev-vdW-DF2, 0.50 (55%) in r²SCAN+rVV10, 0.35 (39%) in optB88-vdW and 0.16 (18%) in RPBE. On average rev-vdW-DF2 put the 7 from the gas 0.56 eV (77%) too low, the 5 splittings on the surface 0.29 eV (31%) too low and the 3 recombinations 0.28 eV (22%) too high. In rev-vdW-DF2, 29 differences between them of over 0.2 eV (0.87 on average) were 58% off, and 86% had the right sign. So rev-vdW-DF2 missed our pass mark (0.2 eV and 25%, with differences under 50% off and 85% right in sign). RPBE met it. Trends between faces are barely tested. No measured case had a halogen, a precursor or a large ligand, or was on Mo or a silicide.", "That check is of clean faces. Among spectators only two values were checked, water's binding among O on Ru and CO's barrier to burning among O on Rh (with 0.44 of a layer, against the measured 0.5), and the mean absolute error was 0.18 eV (20% of the mean size) in rev-vdW-DF2, 0.33 (37%) in r²SCAN+rVV10, 0.18 (21%) in optB88-vdW and 0.27 (30%) in RPBE. These are too few for a pass.", "A lower arrangement may exist. A fragment that is no step's reactant has seldom had such a start.", "Of 161 random states and tops on covered faces, a search twice as long from another seed found one lower by over 0.1 eV for 29 (18%), by 1.12 eV at most, and only a higher one for 25. It found one for 1 of the 2 that had none.", "In 14 random cases with no spin in the narrower cells, VASP's r²SCAN+rVV10 gave the saddles' heights over their two ends within 0.008 eV of this program's on average (1.0% of their mean size), and 0.04 eV at worst."], "outcome": "The top is a saddle that was converged on DFT's forces, with a negative curvature along its mode. DFT relaxations from its two sides gave the structures before and after it. Those could stop at 0.05 eV/Å, so either may be a shelf and no true minimum.", "top_above_the_reactants_eV": {"covered": {"rev-vdW-DF2": 0.9, "r²SCAN+rVV10": 0.84, "optB88-vdW": 0.99, "RPBE": 1.37, "range": "0.53 eV, 52% of their mean size (0.15 eV without RPBE)"}, "clean": {"rev-vdW-DF2": 0.59, "r²SCAN+rVV10": 0.56, "optB88-vdW": 0.7, "RPBE": 0.87}}, "top_above_the_free_molecule_eV": {"covered": {"rev-vdW-DF2": 0.24, "r²SCAN+rVV10": 0.0, "optB88-vdW": 0.25, "RPBE": 1.96, "range": "1.96 eV, 320% of their mean size (0.25 eV without RPBE)", "signs": "too near zero to tell"}, "clean": {"rev-vdW-DF2": -0.24, "r²SCAN+rVV10": -0.45, "optB88-vdW": -0.17, "RPBE": 0.84}}, "top_above_the_products_eV": {"covered": {"rev-vdW-DF2": 1.11, "r²SCAN+rVV10": 1.13, "optB88-vdW": 1.05, "RPBE": 1.49, "range": "0.44 eV, 37% of their mean size (0.08 eV without RPBE)"}, "clean": {"rev-vdW-DF2": 0.85, "r²SCAN+rVV10": 0.95, "optB88-vdW": 0.81, "RPBE": 0.74}}, "reaction_energy_eV": {"covered": {"rev-vdW-DF2": -0.22, "r²SCAN+rVV10": -0.29, "optB88-vdW": -0.06, "RPBE": -0.11, "range": "0.23 eV, 135% of their mean size (0.23 eV without RPBE)", "signs": "agree"}, "clean": {"rev-vdW-DF2": -0.26, "r²SCAN+rVV10": -0.38, "optB88-vdW": -0.11, "RPBE": 0.13}}, "rise_of_the_top_from_the_clean_face_eV": {"rev-vdW-DF2": 0.49, "r²SCAN+rVV10": 0.46, "optB88-vdW": 0.42, "RPBE": 1.12, "range": "0.70 eV, 112% of their mean size (0.07 eV without RPBE)", "signs": "agree"}, "rates": {"about": "By transition-state theory, at kT/h over the highest in free energy of the top and the two sides, with no tunnelling, diffusion or count of equivalent paths. Where two fragments meet, a constant is per site, and is to be multiplied by both coverages. The adsorbate's atoms vibrate harmonically on a rigid slab, with imaginary modes and those under 50 cm⁻¹ raised to that, which understates the entropy of what is loosely bound. They leave out the layer's own vibrations and the entropy of its arrangements.", "°C": [200, 300, 400], "forward": {"rev-vdW-DF2_zero_point_change_to_the_top_eV": -0.14, "rev-vdW-DF2_prefactor_over_the_top_at_300_°C_per_s": "1.0e+12", "log10_rate_constant_per_s": {"rev-vdW-DF2": [4.0, 5.4, 6.4], "r²SCAN+rVV10": [4.5, 5.9, 6.8], "optB88-vdW": [2.9, 4.5, 5.7], "RPBE": [-1.1, 1.2, 2.8], "range": [5.6, 4.7, 4.0], "range_without_RPBE": [1.6, 1.4, 1.1]}}, "backward": {"rev-vdW-DF2_zero_point_change_to_the_top_eV": 0.02, "rev-vdW-DF2_prefactor_over_the_top_at_300_°C_per_s": "9.3e+12", "log10_rate_constant_per_s": {"rev-vdW-DF2": [0.9, 3.1, 4.6], "r²SCAN+rVV10": [0.7, 2.9, 4.4], "optB88-vdW": [1.6, 3.6, 5.0], "RPBE": [-3.1, -0.2, 1.8], "range": [4.7, 3.8, 3.2], "range_without_RPBE": [0.9, 0.7, 0.6]}}, "from_the_gas": {"about": "Of an ideal gas that is trapped at every collision, and then either leaves or takes this step, on 15 sites a nm². It assumes a free way to where the path begins, which may be a ready hole in the layer, so the real chance may be orders of magnitude lower.", "collisions_per_site_and_s_at_10_Pa": [12000.0, 11000.0, 10000.0], "log10_chance_per_collision_if_the_way_in_is_free": {"rev-vdW-DF2": [-6.4, -6.0, -5.7], "r²SCAN+rVV10": [-3.8, -3.9, -4.0], "optB88-vdW": [-6.4, -6.1, -5.8], "RPBE": [-24.7, -21.2, -18.6], "range": [20.9, 17.3, 14.6], "range_without_RPBE": [2.6, 2.2, 1.8]}}}, "in_rev-vdW-DF2": {"apart": {"CH3CH2OH*": "no bond to the slab", "CH2CH2OH*": "C to 2 Ru; H to 1 Ru; O to 1 Ru", "H*": "H to 3 Ru"}, "along_the_path": {"before": {"eV_against_the_top_on_the_structures_mesh": -0.74, "parting_C1–H2_Å": 1.11, "bonded": "O to 1 Ru"}, "top": {"eV_against_the_top_on_the_structures_mesh": 0.0, "parting_C1–H2_Å": 1.49, "bonded": "C to 1 Ru; H to 1 Ru; O to 1 Ru"}, "after": {"eV_against_the_top_on_the_structures_mesh": -0.63, "parting_C1–H2_Å": 2.43, "bonded": "C to 1 Ru; H to 3 Ru; O to 1 Ru"}}, "at_the_top": {"bonds_to_the_slab_Å": {"C1–Ru(s)": [2.34], "H2–Ru(s)": [1.72], "O8–Ru(s)": [2.28]}, "own_bonds_Å": {"C1–H3": 1.1, "C1–H4": 1.1, "C1–C5": 1.51, "C5–H6": 1.11, "C5–H7": 1.11, "C5–O8": 1.45, "O8–H9": 0.98}, "bader_charge_e": -0.2, "bader_charges_e": {"C1": -0.15, "H2": -0.04, "H3": 0.03, "H4": 0.01, "C5": 0.44, "H6": 0.0, "H7": 0.01, "O8": -1.05, "H9": 0.55}, "work_function_eV": {"the_layer_alone": 3.76, "with_it": 3.37}, "wavenumbers_cm-1": "999i 107 139 150 196 246 344 382 455 574 716 875 918 1016 1072 1116 1213 1223 1365 1379 1425 1684 2816 2907 2953 2998 3471", "to_the_nearest_spectators_Å": ["H4–H(l) 2.20", "H3–H(l) 2.34", "O8–H(l) 2.63"], "structure_Å": "C1 0.00 0.00 2.27; H2 -1.03 -0.19 1.21; H3 0.94 0.56 2.35; H4 -0.74 0.53 2.89; C5 0.16 -1.41 2.78; H6 -0.73 -2.02 2.52; H7 0.31 -1.43 3.87; O8 1.33 -2.00 2.16; H9 1.29 -2.98 2.24; Ru(s) 0.02 0.30 -0.06; Ru(s) 1.35 -2.05 -0.12; H(l) -2.75 1.11 2.20; H(l) 1.70 2.25 3.78; H(l) 3.85 -2.67 2.53"}}, "notes": ["CH3CH2OH* is bound differently on the clean face (O to 1 Ru), so the two faces' values are of unlike states.", "Some of the clean face's values are from a cell of another width.", "In RPBE the reactant lies above the free molecule at this structure, so barriers and rates from that state mean little there."], "doubts": ["The barrier to getting through the layer from the gas has no estimate here, and may be what limits this step."], "run_times": ["a search for a fragment's layers with the learned potential PET-MAD (244 atoms): 4,527 s on 16 vCPUs (AMD EPYC).", "anneals by molecular dynamics, and relaxations with a learned potential, and not DFT (148 atoms): 138 s on one shared H100.", "relaxations with a learned potential, and not DFT (148 atoms): 2 s on one shared H100.", "rev-vdW-DF2 relaxation of a slab in our DFT code, 4 runs (148 atoms): 525 to 856 s each on 16 vCPUs (AMD EPYC).", "rev-vdW-DF2 single point on a slab in our DFT code, with a search for lower electronic states, 4 runs (148 to 157 atoms): 71 to 1,385 s each on 16 vCPUs (AMD EPYC, Intel Xeon).", "a search for a fragment's poses with the learned potential PET-MAD (109 atoms): 677 s on 16 vCPUs (AMD EPYC).", "a search for a step's saddles with the learned potential PET-MAD, 2 runs (109 to 157 atoms): 1,045 to 2,261 s each on 16 vCPUs (Intel Xeon).", "a search for a fragment's poses among spectators with the learned potential PET-MAD (157 atoms): 765 s on 16 vCPUs (AMD EPYC).", "rev-vdW-DF2 search for a saddle and its ends in our DFT code, with the learned potential PET-MAD choosing the steps (157 atoms): 1,788 s on 16 vCPUs (AMD EPYC).", "r²SCAN+rVV10 single point on a slab in our DFT code, with a search for lower electronic states, 2 runs (148 to 157 atoms): 371 to 519 s each on 16 vCPUs (AMD EPYC, Intel Xeon).", "optB88-vdW single point on a slab in our DFT code, with a search for lower electronic states, 2 runs (148 to 157 atoms): 160 to 230 s each on 16 vCPUs (AMD EPYC, Intel Xeon).", "RPBE single point on a slab in our DFT code, with a search for lower electronic states, 2 runs (148 to 157 atoms): 97 to 333 s each on 16 vCPUs (AMD EPYC, Intel Xeon).", "rev-vdW-DF2 force constants of an adsorbate by finite differences in our DFT code, 2 runs (157 atoms): 825 to 1,357 s each on 16 vCPUs (AMD EPYC)."]}